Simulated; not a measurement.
{"material": "amorphous Ge₅₀Si₅₀ oxide", "family": "silicate glasses and oxynitrides", "design": {"base": "Si", "second": "Ge", "second_percent": 50, "third": null, "third_percent": 0, "fourth": null, "fourth_percent": 0, "nitrogen": 0}, "nominal_atomic_percent": {"Ge": 16.67, "O": 66.67, "Si": 16.67}, "method": "One cell of this glass, which learned potentials quenched from the melt and DFT then relaxed. One cell's values scatter about the glass's. Springs kept the hot anions from pairing. So fast a quench leaves more disorder than a real glass has, and the composition may really crystallise or unmix. VASP then calculated the cells in r²SCAN+rVV10 at one k-point, without spin. A cell counts as relaxed if no force is over 0.15 eV/Å. A learned potential proposes how the ions follow a strain or a field, and directions in which it slides are pinned. That can leave one cell's modulus a fifth too high. The moduli are Voigt's averages, an upper bound. Neighbours are counted within 1.32 times the cation's usual distance to its three nearest anions, and their means are over the cations. The mean bond length averages each kind of bond's median. The formation energy is from the elements' crystals and molecules, whose runs had their own cutoff and k-meshes, with no correction. The electrons' responses are plain r²SCAN's. The spectrum is of independent electrons on a finer mesh, with the empty bands raised by HSE06's shift. Tauc's line is fitted where α is 30,000 to 200,000 per cm, and no gap is given where it ends well below the cells' lowest transitions. The index is at 633 nm, from ε∞ in a finite field, with that spectrum's dispersion.", "check_against_measurements": {"summary": "Against measurements on dense films and bulk glasses of oxides and oxynitrides, this method's mean error, and its root-mean-square error in a change, were: density 1% low and 5% (45 cases); Young's modulus 18% low and 21% (29 cases); index 1% high and 3% (34 cases); dielectric constant κ 3% low and 37% (76 cases); Tauc gap 13% low and 23% (31 cases, and 1 with no value). Over amorphous materials of all sorts, they were 1% high and 2% for 50 bond lengths, and 1% high and 13% for 53 coordination numbers. No formation energy or thermal conductivity was compared.", "properties": {"density": {"bar": "met", "least_change_taken_as_resolved": "12%"}, "Young's modulus": {"bar": "missed, with an error in a change of 21% (23% among films), against a bar of 11% and 64% for predicting no change", "least_change_taken_as_resolved": "26%"}, "refractive index": {"bar": "missed, with an error in a change of 4.1% among films, against a bar of 3.5% and 19% for predicting no change", "least_change_taken_as_resolved": "7%"}, "dielectric constant κ": {"bar": "missed, with an error in a change of 37% (45% among films), against a bar of 15% and 90% for predicting no change", "least_change_taken_as_resolved": "45%"}, "Tauc gap": {"bar": "missed, with an error in a change of 23%, against a bar of 9% and 39% for predicting no change", "least_change_taken_as_resolved": "26%"}, "mean bond length": {"bar": "missed, with an error in a change of 2.7% among films, against a bar of 2% and 22% for predicting no change", "least_change_taken_as_resolved": "4%"}, "mean coordination number": {"bar": "missed, with an error in a change of 13% (15% among films), against a bar of 10% and 69% for predicting no change", "least_change_taken_as_resolved": "17%"}}}, "atoms_in_the_cell": {"Ge": 17, "O": 68, "Si": 17}, "density_g_per_cm3": 3.015, "youngs_modulus_gpa": 56.829, "mean_coordination": 4.0, "mean_bond_length_angstrom": 1.682, "formation_energy_ev_per_atom": -2.349, "bulk_modulus_gpa": 34.808, "shear_modulus_gpa": 23.141, "failures": [], "structure_from_the_learned_potential": {"cubic_cell_side_angstrom": 11.585, "positions_angstrom": {"Ge": [[3.927, 7.094, 7.879], [3.121, 7.824, 10.572], [10.854, 11.015, 3.378], [7.651, 9.976, 6.291], [1.464, 8.398, 6.268], [10.701, 5.056, 1.678], [7.142, 7.091, 7.198], [5.788, 2.615, 6.23], [4.897, 9.897, 0.305], [6.916, 2.185, 1.832], [8.883, 6.589, 11.412], [7.504, 8.829, 1.568], [1.084, 11.492, 6.218], [7.69, 11.255, 3.508], [2.873, 6.414, 2.744], [1.094, 3.194, 9.655], [10.083, 2.207, 2.446]], "O": [[7.892, 10.477, 1.945], [5.892, 3.551, 2.21], [8.615, 2.459, 1.541], [10.368, 6.716, 10.448], [7.2, 5.563, 6.379], [2.621, 0.436, 0.957], [4.865, 1.312, 5.562], [11.274, 2.306, 9.176], [9.15, 1.052, 8.412], [5.782, 5.981, 4.154], [5.673, 7.004, 8.136], [10.548, 2.509, 6.653], [0.687, 3.34, 4.745], [6.611, 1.284, 9.385], [11.187, 3.403, 1.855], [9.159, 5.204, 0.86], [2.442, 3.079, 8.563], [6.308, 1.425, 0.401], [7.277, 6.335, 10.704], [10.673, 5.957, 3.166], [10.289, 4.81, 5.539], [4.686, 10.692, 1.848], [8.862, 8.045, 0.823], [2.135, 5.461, 3.99], [6.437, 3.57, 4.937], [9.373, 9.576, 6.432], [6.77, 8.473, 6.219], [6.865, 10.665, 4.898], [9.315, 11.225, 4.159], [4.535, 6.853, 10.916], [2.309, 1.126, 5.999], [0.398, 5.671, 0.708], [11.478, 7.957, 7.007], [7.248, 10.965, 7.667], [2.413, 4.482, 6.369], [10.859, 0.671, 2.138], [6.862, 1.164, 3.24], [3.314, 9.198, 0.03], [6.212, 8.763, 0.398], [0.595, 4.857, 9.785], [3.452, 5.523, 8.485], [11.542, 0.265, 7.491], [5.367, 4.511, 11.453], [11.288, 9.45, 2.713], [5.453, 10.902, 10.599], [3.354, 0.557, 3.555], [3.646, 5.224, 1.735], [4.754, 3.532, 7.305], [2.224, 10.024, 2.676], [4.107, 1.506, 10.509], [3.669, 2.772, 1.132], [1.488, 7.23, 10.582], [1.22, 8.346, 4.557], [3.233, 3.019, 4.372], [8.832, 7.346, 7.721], [1.639, 7.515, 2.161], [4.205, 7.554, 2.977], [6.869, 8.181, 3.076], [3.36, 8.356, 8.936], [2.918, 7.415, 6.459], [1.627, 2.396, 11.099], [8.268, 5.328, 3.975], [9.832, 2.549, 4.147], [1.87, 10.026, 6.733], [0.423, 11.383, 4.618], [7.215, 1.981, 6.968], [6.123, 6.342, 1.49], [9.646, 7.305, 5.185]], "Si": [[1.201, 8.835, 3.022], [2.99, 1.762, 0.089], [6.927, 5.089, 4.857], [3.291, 4.127, 7.675], [5.741, 7.015, 2.921], [3.42, 1.473, 4.857], [10.746, 3.282, 5.273], [7.56, 0.908, 8.128], [5.63, 0.927, 10.612], [10.618, 1.53, 7.927], [3.194, 11.224, 2.257], [5.836, 6.08, 11.479], [4.643, 4.03, 1.26], [9.884, 8.032, 6.626], [0.307, 6.13, 10.746], [9.718, 5.871, 4.464], [2.116, 4.093, 4.842]]}}, "structure_relaxed_by_dft": {"cubic_cell_side_angstrom": 11.553, "positions_angstrom": {"Ge": [[3.94, 7.067, 7.864], [3.1, 7.818, 10.539], [10.803, 10.972, 3.395], [7.623, 9.942, 6.276], [1.487, 8.361, 6.247], [10.691, 5.038, 1.668], [7.145, 7.048, 7.185], [5.784, 2.608, 6.197], [4.887, 9.875, 0.312], [6.887, 2.199, 1.836], [8.856, 6.565, 11.38], [7.496, 8.813, 1.563], [1.097, 11.459, 6.223], [7.637, 11.232, 3.508], [2.849, 6.408, 2.725], [1.094, 3.193, 9.63], [10.061, 2.195, 2.442]], "O": [[7.877, 10.467, 1.94], [5.882, 3.581, 2.213], [8.589, 2.444, 1.537], [10.33, 6.693, 10.404], [7.203, 5.531, 6.346], [2.618, 0.421, 0.941], [4.86, 1.297, 5.545], [11.238, 2.306, 9.171], [9.128, 1.04, 8.391], [5.759, 5.966, 4.144], [5.682, 6.95, 8.139], [10.546, 2.483, 6.639], [0.682, 3.325, 4.713], [6.595, 1.295, 9.362], [11.177, 3.383, 1.849], [9.135, 5.18, 0.865], [2.441, 3.054, 8.54], [6.274, 1.429, 0.411], [7.253, 6.31, 10.664], [10.674, 5.948, 3.154], [10.259, 4.796, 5.527], [4.676, 10.654, 1.867], [8.854, 8.018, 0.826], [2.122, 5.456, 3.979], [6.441, 3.545, 4.895], [9.351, 9.553, 6.423], [6.748, 8.431, 6.21], [6.81, 10.636, 4.897], [9.263, 11.206, 4.172], [4.513, 6.842, 10.882], [2.303, 1.14, 5.99], [0.415, 5.64, 0.68], [11.466, 7.932, 6.986], [7.216, 10.931, 7.655], [2.388, 4.477, 6.358], [10.837, 0.654, 2.148], [6.809, 1.175, 3.241], [3.297, 9.186, 0.035], [6.206, 8.744, 0.385], [0.604, 4.861, 9.721], [3.443, 5.501, 8.48], [11.535, 0.251, 7.508], [5.336, 4.495, 11.413], [11.22, 9.4, 2.726], [5.425, 10.884, 10.57], [3.321, 0.56, 3.546], [3.608, 5.215, 1.709], [4.746, 3.54, 7.259], [2.186, 10.001, 2.665], [4.089, 1.53, 10.478], [3.67, 2.746, 1.164], [1.461, 7.245, 10.526], [1.232, 8.294, 4.536], [3.241, 3.026, 4.365], [8.832, 7.31, 7.711], [1.613, 7.498, 2.125], [4.182, 7.547, 2.961], [6.851, 8.171, 3.075], [3.365, 8.346, 8.9], [2.947, 7.38, 6.428], [1.624, 2.426, 11.091], [8.255, 5.321, 3.934], [9.788, 2.545, 4.14], [1.901, 9.99, 6.708], [0.403, 11.34, 4.635], [7.207, 1.979, 6.945], [6.103, 6.332, 1.482], [9.622, 7.294, 5.166]], "Si": [[1.175, 8.802, 3.006], [2.979, 1.763, 0.1], [6.918, 5.069, 4.82], [3.279, 4.114, 7.653], [5.719, 7.008, 2.915], [3.414, 1.474, 4.845], [10.717, 3.266, 5.263], [7.539, 0.905, 8.108], [5.608, 0.941, 10.582], [10.598, 1.514, 7.923], [3.174, 11.187, 2.255], [5.813, 6.064, 11.441], [4.62, 4.026, 1.262], [9.872, 8.01, 6.613], [0.302, 6.123, 10.693], [9.703, 5.86, 4.443], [2.106, 4.086, 4.826]]}}, "run_times": ["melt and quench on the learned potential PET-MAD-S 1.6 (with VASP's single points, to correct its pressure), 6 runs (102 atoms): 4,140 to 12,343 s each on 4 vCPUs (AMD EPYC, Intel Xeon).", "r²SCAN+rVV10 relaxation in VASP, 6 runs (102 atoms): 660 to 1,253 s each on 16 vCPUs (AMD EPYC, Intel Xeon).", "r²SCAN response to a field in VASP, 4 runs (102 atoms): 1,371 to 3,513 s each on 16 vCPUs (AMD EPYC, Intel Xeon).", "r²SCAN+rVV10 force constants in VASP, 4 runs (102 atoms): 1,159 to 1,929 s each on 16 vCPUs (AMD EPYC).", "r²SCAN+rVV10 elastic constants in VASP, 6 runs (102 atoms): 1,982 to 3,328 s each on 16 vCPUs (AMD EPYC, Intel Xeon).", "HSE06 levels in VASP, 4 runs (102 atoms): 207 to 339 s each on 16 vCPUs (AMD EPYC).", "r²SCAN optical spectrum in VASP, 4 runs (102 atoms): 770 to 1,156 s each on 16 vCPUs (AMD EPYC, Intel Xeon).", "r²SCAN response to a field in VASP (again, by damped steps, as the Born charges had missed their sum rule), 2 runs (102 atoms): 1,600 to 3,759 s each on 16 vCPUs (AMD EPYC, Intel Xeon)."]}